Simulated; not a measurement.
{"formula": "Nb8Fe2PdSb4", "space_group": "I-42m", "property": "Bader charges", "method": {"name": "r²SCAN, with Bader's analysis of the density", "program": "our DFT code", "known_error": "In our tests on over 100 crystals, our DFT code's and VASP's mean charges of an element differed by 0.01 e in the median, and by about 0.3 e at most, in perchlorates, where our DFT code's match a calculation with all the electrons."}, "notes": ["A Bader charge is not an oxidation state: in a salt it's usually smaller, and in an alloy it also counts how the atoms share the space.", "Our own script averages the atoms' charges, and gives any maximum of the density on a bond between two like atoms of a non-metal or metalloid to those atoms.", "Electrons between the atoms, as in an electride, count as an atom's unless the density has a maximum there.", "The values leave out spin–orbit coupling.", "The remaining notes are on the crystal's structure and ground state.", "r²SCAN puts the magnetic metals Cr, Fe and Co too low in energy beside many of their compounds, so one that has been made can seem unstable, most of all where that element is among its competing phases.", "r²SCAN can give a metal moments that are too large, or that the real one lacks, and can choose the wrong order."], "caution": "The crystal's structure or ground state is in some doubt; see the notes after the results.", "structure": {"cell": {"a": 10.552, "c": 4.961}, "sites": [["Nb", "16j", 0.0819, 0.2944, 0.2432], ["Fe", "4c", 0, 0.5, 0], ["Pd", "2a", 0, 0, 0], ["Sb", "8i", 0.1508, 0.1508, 0.7255]], "relaxed_in": "r²SCAN", "starting_structure": "a calculated one from the Alexandria database"}, "values": {"mean_charges_e": {"Nb": 0.69, "Fe": -0.77, "Pd": -0.52, "Sb": -0.87}, "mean_basin_volumes_Å3": {"Nb": 16.1, "Fe": 13.8, "Pd": 20.4, "Sb": 24.7}}, "ground_state": {"method": "r²SCAN", "program": "our DFT code", "energy_above_hull_meV_per_atom": 56, "magnetic_order": "antiferromagnetic"}, "notes_on_the_results": {"notes": ["The remaining notes are on the crystal's structure and ground state.", "Against the structure on which the magnetic orders were first compared, the lowest one's relaxation strains the crystal by up to 1.4%."]}, "run_times": {"this_property": ["Our DFT code, r²SCAN single point with Bader charges (15 atoms, 320 k-points, spin-polarised): 1.9 min on 16 vCPUs (Intel Xeon)."]}}